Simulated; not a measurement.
{"formula": "Cu3Te4", "space_group": "C2/m", "property": "Bader charges", "method": {"name": "r²SCAN, with Bader's analysis of the density", "program": "our DFT code", "known_error": "In our tests on over 100 crystals, our DFT code's and VASP's mean charges of an element differed by 0.01 e in the median, and by about 0.3 e at most, in perchlorates, where our DFT code's match a calculation with all the electrons."}, "notes": ["A Bader charge is not an oxidation state: in a salt it's usually smaller, and in an alloy it also counts how the atoms share the space.", "Our own script averages the atoms' charges, and gives any maximum of the density on a bond between two like atoms of a non-metal or metalloid to those atoms.", "Electrons between the atoms, as in an electride, count as an atom's unless the density has a maximum there.", "The values leave out spin–orbit coupling."], "structure": {"cell": {"a": 12.642, "b": 4.131, "c": 7.121, "beta": 123.57}, "sites": [["Cu", "2a", 0, 0, 0], ["Cu", "4i", 0.2516, 0, 0.2601], ["Te", "4i", 0.1195, 0, 0.4665], ["Te", "4i", 0.3772, 0, 0.0474]], "relaxed_in": "r²SCAN", "starting_structure": "a calculated one from the Open Quantum Materials Database"}, "values": {"mean_charges_e": {"Cu": 0.23, "Te": -0.17}, "mean_basin_volumes_Å3": {"Cu": 13.1, "Te": 28.9}}, "ground_state": {"method": "r²SCAN", "program": "our DFT code", "energy_above_hull_meV_per_atom": 100, "magnetic_order": "none"}, "notes_on_the_results": {"notes": ["The remaining notes are on the crystal's structure and ground state.", "Another structure of this formula, one from Alexandria in space group C2/m too but with its atoms arranged differently, lies 45 meV per atom below the crystal."]}, "run_times": {"this_property": ["Our DFT code, r²SCAN single point with Bader charges (7 atoms, 576 k-points): 12 s on 16 vCPUs (Intel Xeon)."]}}